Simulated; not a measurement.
{"material": "amorphous Ti₃₇Hf₃₂Al₃₁ oxide", "family": "amorphous high-κ oxides", "design": {"base": "Hf", "second": "Ti", "second_percent": 37, "third": "Al", "third_percent": 31, "fourth": null, "fourth_percent": 0, "nitrogen": 0}, "nominal_atomic_percent": {"Al": 10.9, "Hf": 11.25, "O": 64.85, "Ti": 13.01}, "method": "One cell of this glass, which learned potentials quenched from the melt and DFT then relaxed. One cell's values scatter about the glass's. Springs kept the hot anions from pairing. So fast a quench leaves more disorder than a real glass has, and the composition may really crystallise or unmix. VASP then calculated the cells in r²SCAN+rVV10 at one k-point, without spin. A cell counts as relaxed if no force is over 0.15 eV/Å. A learned potential proposes how the ions follow a strain or a field, and directions in which it slides are pinned. That can leave one cell's modulus a fifth too high. The moduli are Voigt's averages, an upper bound. Neighbours are counted within 1.32 times the cation's usual distance to its three nearest anions, and their means are over the cations. The mean bond length averages each kind of bond's median. The formation energy is from the elements' crystals and molecules, whose runs had their own cutoff and k-meshes, with no correction. The electrons' responses are plain r²SCAN's. The spectrum is of independent electrons on a finer mesh, with the empty bands raised by HSE06's shift. Tauc's line is fitted where α is 30,000 to 200,000 per cm, and no gap is given where it ends well below the cells' lowest transitions. The index is at 633 nm, from ε∞ in a finite field, with that spectrum's dispersion.", "check_against_measurements": {"summary": "Against measurements on dense films and bulk glasses of oxides and oxynitrides, this method's mean error, and its root-mean-square error in a change, were: density 1% low and 5% (45 cases); Young's modulus 18% low and 21% (29 cases); index 1% high and 3% (34 cases); dielectric constant κ 3% low and 37% (76 cases); Tauc gap 13% low and 23% (31 cases, and 1 with no value). Over amorphous materials of all sorts, they were 1% high and 2% for 50 bond lengths, and 1% high and 13% for 53 coordination numbers. No formation energy or thermal conductivity was compared.", "properties": {"density": {"bar": "met", "least_change_taken_as_resolved": "12%"}, "Young's modulus": {"bar": "missed, with an error in a change of 21% (23% among films), against a bar of 11% and 64% for predicting no change", "least_change_taken_as_resolved": "26%"}, "refractive index": {"bar": "missed, with an error in a change of 4.1% among films, against a bar of 3.5% and 19% for predicting no change", "least_change_taken_as_resolved": "7%"}, "dielectric constant κ": {"bar": "missed, with an error in a change of 37% (45% among films), against a bar of 15% and 90% for predicting no change", "least_change_taken_as_resolved": "57%"}, "Tauc gap": {"bar": "missed, with an error in a change of 23%, against a bar of 9% and 39% for predicting no change", "least_change_taken_as_resolved": "26%"}, "mean bond length": {"bar": "missed, with an error in a change of 2.7% among films, against a bar of 2% and 22% for predicting no change", "least_change_taken_as_resolved": "4%"}, "mean coordination number": {"bar": "missed, with an error in a change of 13% (15% among films), against a bar of 10% and 69% for predicting no change", "least_change_taken_as_resolved": "17%"}}}, "atoms_in_the_cell": {"Al": 12, "Hf": 11, "O": 66, "Ti": 13}, "density_g_per_cm3": 5.717, "youngs_modulus_gpa": 157.806, "mean_coordination": 5.694, "mean_bond_length_angstrom": 1.975, "formation_energy_ev_per_atom": -3.433, "bulk_modulus_gpa": 137.099, "shear_modulus_gpa": 60.316, "failures": [], "structure_from_the_learned_potential": {"cubic_cell_side_angstrom": 10.534, "positions_angstrom": {"Al": [[8.927, 2.976, 5.37], [3.292, 5.237, 7.518], [9.821, 10.004, 0.659], [1.431, 4.264, 4.733], [6.44, 10.105, 3.365], [2.319, 8.839, 2.052], [8.214, 7.949, 2.294], [0.94, 4.799, 9.663], [7.607, 1.726, 1.01], [6.265, 3.388, 4.867], [9.253, 6.889, 10.485], [9.162, 10.512, 4.355]], "Hf": [[4.185, 0.073, 8.749], [10.304, 7.743, 4.415], [8.806, 5.048, 2.673], [3.823, 1.622, 3.533], [2.289, 2.147, 0.103], [3.779, 6.358, 10.286], [1.512, 5.595, 1.928], [6.81, 5.693, 8.006], [6.053, 0.569, 6.115], [1.876, 10.322, 5.849], [1.39, 8.941, 9.514]], "O": [[6.469, 0.441, 1.832], [10.301, 9.874, 5.529], [8.038, 0.255, 7.297], [10.384, 6.471, 2.872], [7.95, 4.152, 4.313], [6.245, 7.289, 6.637], [2.082, 4.262, 6.554], [4.127, 3.651, 7.765], [4.806, 6.317, 8.418], [6.228, 2.833, 0.566], [2.01, 4.245, 0.535], [8.105, 1.567, 9.831], [3.86, 5.53, 1.803], [10.454, 5.551, 0.455], [3.56, 6.438, 6.264], [2.136, 5.739, 3.995], [5.684, 9.976, 9.918], [3.684, 7.894, 2.887], [1.065, 9.452, 7.561], [4.79, 4.577, 10.242], [0.276, 6.848, 6.102], [5.211, 6.824, 4.309], [10.082, 10.104, 9.427], [6.496, 8.527, 2.523], [3.512, 0.736, 6.888], [1.539, 8.4, 3.767], [8.151, 6.41, 9.172], [5.326, 9.537, 7.244], [8.188, 6.869, 3.946], [8.267, 5.794, 6.601], [10.428, 3.924, 5.511], [2.734, 3.05, 4.525], [5.057, 0.084, 4.27], [9.566, 1.687, 4.158], [8.167, 6.389, 1.368], [4.124, 1.856, 9.784], [5.964, 4.799, 5.888], [8.866, 8.537, 0.718], [2.309, 0.278, 9.626], [8.899, 8.291, 7.307], [8.641, 3.194, 1.722], [4.845, 2.262, 5.481], [10.404, 4.909, 8.21], [2.346, 5.719, 8.935], [9.242, 9.124, 3.259], [3.245, 8.748, 5.814], [5.864, 1.485, 8.035], [1.201, 3.012, 9.093], [3.626, 2.559, 1.743], [1.4, 1.784, 6.543], [2.195, 7.307, 0.795], [0.938, 9.444, 1.034], [5.586, 2.939, 3.27], [2.297, 0.461, 4.039], [0.015, 7.414, 9.213], [0.993, 1.654, 1.505], [9.086, 0.766, 1.601], [7.303, 2.244, 5.76], [0.341, 3.988, 2.946], [3.679, 9.981, 1.481], [3.421, 8.5, 8.818], [6.278, 5.216, 2.391], [6.964, 3.732, 8.476], [7.474, 10.308, 4.735], [9.321, 2.536, 7.189], [5.143, 7.579, 0.641]], "Ti": [[5.143, 3.832, 1.681], [3.222, 2.604, 6.4], [4.446, 7.91, 7.205], [5.357, 9.495, 1.0], [10.131, 2.249, 2.407], [0.462, 3.266, 7.327], [3.153, 7.293, 4.566], [9.753, 6.583, 7.566], [9.634, 9.807, 7.578], [6.826, 6.272, 5.22], [5.235, 6.748, 2.435], [5.341, 3.118, 9.263], [7.79, 1.908, 8.17]]}}, "structure_relaxed_by_dft": {"cubic_cell_side_angstrom": 10.482, "positions_angstrom": {"Al": [[8.848, 2.947, 5.362], [3.28, 5.138, 7.42], [9.876, 9.933, 0.79], [1.391, 4.225, 4.612], [6.52, 10.032, 3.429], [2.303, 9.468, 2.558], [8.195, 7.877, 2.314], [0.936, 4.725, 9.622], [7.621, 1.788, 1.045], [6.246, 3.324, 4.759], [9.097, 6.88, 10.356], [9.085, 0.004, 4.492]], "Hf": [[4.201, 0.06, 8.699], [10.028, 7.729, 4.706], [8.846, 5.061, 2.696], [3.852, 1.604, 3.353], [2.289, 2.163, 0.131], [3.794, 6.453, 10.068], [1.492, 5.788, 1.832], [6.776, 5.557, 7.822], [5.865, 0.57, 6.066], [1.865, 10.166, 5.824], [1.481, 8.836, 9.628]], "O": [[6.579, 0.486, 1.922], [10.257, 9.931, 5.646], [8.266, 0.029, 7.546], [10.335, 6.593, 2.931], [7.901, 4.063, 4.241], [6.252, 7.21, 6.479], [2.083, 4.174, 6.437], [4.145, 3.581, 7.646], [4.812, 6.228, 8.248], [6.201, 2.845, 0.555], [1.841, 4.185, 0.615], [8.104, 1.577, 9.83], [3.741, 5.628, 1.629], [10.389, 5.673, 0.346], [3.437, 6.412, 6.234], [2.175, 5.669, 3.889], [5.671, 10.069, 9.973], [3.27, 7.942, 2.814], [1.196, 9.316, 7.57], [4.832, 4.618, 10.151], [0.382, 6.428, 5.98], [4.981, 7.023, 4.276], [10.222, 10.03, 9.526], [6.455, 8.499, 2.528], [3.615, 0.685, 6.78], [1.414, 8.444, 4.331], [8.015, 6.397, 9.025], [5.413, 9.449, 7.286], [8.11, 6.809, 3.937], [8.233, 5.541, 6.47], [10.393, 3.803, 5.481], [2.616, 2.894, 4.392], [5.049, 0.073, 4.193], [9.478, 1.676, 4.147], [8.093, 6.317, 1.35], [4.065, 1.885, 9.656], [5.825, 4.76, 5.705], [8.875, 8.487, 0.758], [2.408, 0.16, 9.72], [9.026, 8.036, 6.611], [8.633, 3.22, 1.709], [4.795, 2.258, 5.333], [10.341, 4.791, 8.188], [2.355, 5.573, 8.848], [9.112, 9.135, 3.336], [3.38, 8.749, 5.834], [5.885, 1.406, 8.01], [1.231, 2.93, 9.036], [3.648, 2.719, 1.661], [1.455, 1.675, 6.514], [2.076, 7.214, 0.383], [1.03, 9.398, 1.295], [5.584, 2.911, 3.155], [2.313, 0.262, 3.864], [10.243, 7.591, 8.903], [1.115, 1.637, 1.651], [9.131, 0.82, 1.588], [7.229, 2.175, 5.749], [0.288, 4.052, 2.939], [3.774, 10.374, 1.766], [3.499, 8.387, 8.785], [6.04, 5.383, 2.568], [6.958, 3.644, 8.378], [7.409, 10.212, 4.902], [9.277, 2.455, 7.133], [4.985, 7.757, 0.685]], "Ti": [[5.105, 3.945, 1.627], [3.203, 2.558, 6.281], [4.492, 7.861, 7.119], [5.348, 9.63, 1.104], [10.117, 2.251, 2.426], [0.473, 3.164, 7.261], [2.945, 7.28, 4.619], [9.687, 6.359, 7.369], [9.732, 9.396, 7.693], [6.576, 6.242, 4.987], [4.957, 6.881, 2.404], [5.377, 3.1, 9.231], [7.817, 1.724, 8.146]]}}, "run_times": ["melt and quench on the learned potential PET-MAD-S 1.6 (with VASP's single points, to correct its pressure), 6 runs (97 to 102 atoms): 3,248 to 3,753 s each on 4 vCPUs (Intel Xeon).", "r²SCAN+rVV10 relaxation in VASP, 6 runs (97 to 102 atoms): 338 to 1,537 s each on 16 vCPUs (AMD EPYC, Intel Xeon).", "r²SCAN response to a field in VASP, 4 runs (97 to 102 atoms): 1,204 to 1,875 s each on 16 vCPUs (AMD EPYC, Intel Xeon).", "r²SCAN+rVV10 force constants in VASP, 4 runs (97 to 102 atoms): 550 to 913 s each on 16 vCPUs (AMD EPYC).", "r²SCAN+rVV10 elastic constants in VASP, 6 runs (97 to 102 atoms): 938 to 2,250 s each on 16 vCPUs (AMD EPYC, Intel Xeon).", "HSE06 levels in VASP, 4 runs (97 to 102 atoms): 154 to 289 s each on 16 vCPUs (AMD EPYC, Intel Xeon).", "r²SCAN optical spectrum in VASP, 4 runs (97 to 102 atoms): 454 to 847 s each on 16 vCPUs (AMD EPYC, Intel Xeon)."]}